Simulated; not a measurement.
{"formula": "BaAgMgF6", "space_group": "C2/m", "property": "altermagnetism and spin splitting", "method": {"name": "r²SCAN", "program": "dft", "known_error": "Its classing of a given order agreed with a second analysis for all 137 antiferromagnets in our tests, and r²SCAN overstated the largest splitting by 40% in the one metal that we set against photoemission (Yang et al., arXiv:2405.12575)."}, "notes": ["These values belong to the calculated collinear order, which may well not be the real one, and another order would have others.", "The remaining notes are on the crystal's structure and ground state.", "r²SCAN can choose the wrong magnetic order, or give one to a crystal that really has none."], "caution": "The crystal's structure or ground state is in some doubt; see the notes after the results.", "values": {"is_altermagnet": true, "largest_spin_moment_within_a_sphere_μB": 0.56, "wave_type": "d", "mean_splitting_in_the_top_1_eV_of_filled_states_eV": 0.028, "mean_splitting_in_the_bottom_1_eV_of_empty_states_eV": 0.008, "largest_splitting_in_those_filled_states_eV": 0.22, "is_clearly_below_other_sorts_of_order": false, "best_other_order_less_best_altermagnet_meV_per_magnetic_atom": null}, "structure": {"cell": {"a": 11.56, "b": 7.124, "c": 7.409, "beta": 118.92}, "sites": [["Ag", "4e", 0.25, 0.25, 0], ["Ba", "4i", 0.3465, 0, 0.6105], ["Mg", "2a", 0, 0, 0], ["Mg", "2c", 0, 0, 0.5], ["F", "4i", 0.0653, 0, 0.8026], ["F", "4i", 0.3656, 0, 0.1314], ["F", "8j", 0.1333, 0.202, 0.1413], ["F", "8j", 0.1339, 0.1906, 0.5452]], "relaxed_in": "r²SCAN", "starting_structure": "a calculated one from the Alexandria database"}, "ground_state": {"method": "r²SCAN", "program": "dft", "energy_above_hull_meV_per_atom": 45, "magnetic_order": "antiferromagnetic"}, "notes_on_the_results": {"notes": ["In the calculated order, spins are opposed in all of the Ag–Ag pairs at 3.56 Å. The real crystal's pattern can be another.", "It is an altermagnet, of d-wave type. No translation or inversion takes one spin's atoms to the other's, but a twofold rotation does. So the two spins' bands are split, with a sign that changes across two surfaces through Γ. Of the orders that were searched, the best that isn't an altermagnet came out no higher than it. That compares the best order of each sort on the structure and k-points of the search's rougher runs, and so leaves out what each gains by relaxing. An order that alternates from cell to cell is no altermagnet. For each of the 5 distinct ways to double the cell, the one that is most like this order was also run, with no atom moved from this order's own relaxed structure. The lowest of those, which alternates across the (001) planes, lies within 0.5 meV per Ag of it, which is too close to rank.", "The splittings leave out spin–orbit coupling, and are between each band and the same band of the other spin at its k-point. A mean splitting is over a mesh of 251 k-points that is skewed to keep off the planes where symmetry allows no splitting. The largest splitting found in the top 1 eV of the filled states is 0.22 eV, between −0.42 and −0.20 eV from the valence top, at the zone-boundary point k = (0.5, 0.5, −0.5). Bands are paired in order of energy, which understates a splitting where they cross. Here k is in the reciprocal axes of the conventional cell.", "Its class and wave type belong to the distorted crystal, and can be others in space group Imma, with which the relaxation began.", "The remaining notes are on the crystal's structure and ground state.", "The crystal's relaxation began in space group Imma with 18 atoms in the primitive cell, and didn't keep that symmetry.", "Without a U, the gap in r²SCAN of a compound with moments on an open d shell can be several times too narrow."]}, "run_times": {"this_property": ["r²SCAN single point with band energies (18 atoms, 144 k-points, bands at 125 k-points, spin-polarised): 72 s on 16 vCPUs (Intel Xeon).", "r²SCAN single point, 6 runs (spin-polarised): from 10 s to 59 s (both of those: 36 atoms, 48 k-points) on 16 vCPUs, summing to 2.5 min.", "Together these used 59 vCPU-minutes."]}}